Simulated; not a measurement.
{"property": "binding of a point defect to a dislocation", "host": "Si", "host_structure": "diamond-cubic", "dislocation": "90° Shockley partial", "burgers_vector": "1/6⟨112⟩, 2.22 Å long", "line": "⟨110⟩", "glide_plane": "{111}", "form": "glide set, with the single-period reconstruction, which in r²SCAN lies 0.06 eV/Å above the lowest form found", "defect": "Be in place of Si", "series": ["Substitutes for Si, and its vacancy, at the 90° Shockley partial (single period) in Si, by defect", "Be in place of Si at the dislocations of Si, by dislocation", "Substitutional Be at the 90° Shockley partial (single period) in diamond-cubic elements, by host"], "definition": "The defect's energy in the perfect crystal less that at its best place found at the core, each over the same cell without it, so that a positive value means attraction. The defect is defined by the atoms added and removed, and may take any shape. The main value has the Fermi level at the middle of each method's own gap, and on each side the charge that HSE06 makes stable there, among those found. The cores' own bands keep their filling.", "cell": "A periodic cell of 576 atoms, 15.4 Å long along the line, has two straight dislocations of opposite sign, joined by a ribbon of intrinsic stacking fault. Each lies 19 Å from the nearest other, and the cell was strained to cancel its mean stress, except along the line. One dislocation takes the defect.", "method": "Plane-wave PAW DFT in our DFT code, at 0 K, with no vibrations or spin–orbit coupling. Every run has a cutoff of 330 eV (the middle of its fade, and below the program's default for many elements) and Gaussian smearing of 0.01 eV. r²SCAN relaxed the structures, at its own lattice. The values in HSE06 and a dielectric-dependent r²SCAN hybrid (8.5% exact exchange, which is 1/ε∞ in r²SCAN) are single points on those. Each supercell's energy follows our DFT code's search for lower electronic states, magnetic ones included. The reference is a perfect supercell of 576 atoms with the same length along the line. Forces are under 0.02 eV/Å, at the k-point (¼, ¼, ¼). Charged cells have Kumagai and Oba's correction, with r²SCAN's static permittivity (a mean of 11.7), and the two cells are aligned by the potential at the atoms farthest from the cores. A charge counts only where our own test finds its carriers bound to the defect, and not spread through the cell or along a core. A carrier that only a hybrid's own relaxation would trap is missed.", "search": "At the core the learned potential PET-MAD made 64 relaxations, from unlike sites and from random leaps. At each charge of the main search another learned potential relaxed 44 starts. DFT relaxed 19 structures: the lowest of those and some sites picked for their strain or bonding, and at other charges its own lowest and some with a bond opened. The perfect crystal was searched likewise, with 8 in DFT.", "known_errors": "This kind of calculation missed its small check against measurements. In Si, r²SCAN binds neutral O 44% and neutral B 90% more strongly than measured, and neutral Au 53% more weakly, though measurements average over sites. A weaker check of sites, mostly against images of nitride alloys, passed with 9 of 10: in eight cases in GaN, AlN and diamond (four from one experiment) r²SCAN puts the solute on the observed side of the core, as its size alone would, and in GaN it picks the dislocation that gathers more Al, but not the one that gathers more Mg. Binding energies in other hosts, and the charge levels, are unchecked. In 15 repeats, a cell with 1.8 times the atoms changed r²SCAN's binding by 0.025 eV (3%) on average, and by up to 0.08 eV (20%) for a charged dopant in GaAs. In 5, a longer line changed it by 0.016 eV (1%) on average. In 29 random cases, two searches from different seeds, one twice as wide and neither with exchanges of atoms, gave main values within 0.05 eV in 25. For a vacancy and an interstitial in SiC they differed by 0.6 and 0.7 eV (19 and 66%). In 6 cases the energy at some charge differed by over 0.1 eV, so the other charges and the levels are less sure. On 67 bindings in 14 semiconductors, r²SCAN in VASP differed by 0.024 eV (2%) on average, and at most by 0.18 eV (43%), for Cu in InP. That leaves out five in which VASP ended in another spin state, and those in which it gave no value. In 58 tests of r²SCAN, PBEsol and RPBE on small cells, these settings gave forces within 0.5% of those at 600 eV with the default cores.", "doubts": ["Some of these results are doubtful; see the notes after them."], "charge": {"at_the_core": 0, "in_the_perfect_crystal": -2}, "binding_energy_eV": {"r²SCAN": 0.71, "HSE06": 0.79, "dielectric-dependent r²SCAN hybrid": 0.74}, "agreement": "All find attraction. They span 0.08 eV, or 11% of their mean size.", "by_charge": {"+2": {"r²SCAN at the core": "leaves holes in a band", "r²SCAN in the perfect crystal": "leaves holes in a band"}, "+1": {"r²SCAN at the core": "not calculated", "r²SCAN in the perfect crystal": "4 Si at 2.21–2.27 Å, 1.0 μB"}, "0": {"r²SCAN at the core": "4 Si at 2.18–2.61 Å, 0.0 μB", "r²SCAN in the perfect crystal": "4 Si at 2.19–2.31 Å, 0.0 μB", "binding_eV": {"r²SCAN": 1.1, "HSE06": 1.43}}, "−1": {"r²SCAN at the core": "4 Si at 2.21–2.45 Å, 1.0 μB", "r²SCAN in the perfect crystal": "4 Si at 2.20–2.29 Å, 1.0 μB", "binding_eV": {"r²SCAN": 0.76, "HSE06": 0.85}}, "−2": {"r²SCAN at the core": "4 Si at 2.16–2.35 Å, 0.0 μB", "r²SCAN in the perfect crystal": "4 Si at 2.21 Å, 0.0 μB", "binding_eV": {"r²SCAN": 0.29, "HSE06": 0.28}}}, "charge_levels": {"about": "Transitions between the charges that count, in eV above the perfect crystal's valence edge, so with no shallow, hydrogen-like ones. HSE06 has only the charges that r²SCAN makes stable in or near its gap, at the core or in the crystal. The core's are given only within the window in which the clean core stays neutral, as judged by the clean array's bands and by opening a bond to trap two carriers.", "r²SCAN": {"crystal's_gap": 0.77, "in_the_perfect_crystal": {"0/−1": 0.1, "−1/−2": 0.29}, "window": [0.08, 0.59], "at_the_core": {"0/−1": 0.44}, "binding_eV_with_the_Fermi_level_at_the_window's_ends": [1.1, 0.46]}, "HSE06": {"crystal's_gap": 1.15, "in_the_perfect_crystal": {"0/−1": 0.12, "−1/−2": 0.4}, "window": [0.1, 0.98], "at_the_core": {"0/−1": 0.69}, "binding_eV_with_the_Fermi_level_at_the_window's_ends": [1.43, 0.28]}}, "by_place": {"about": "r²SCAN's binding at each unlike place that it relaxed, with the charge 0 there and in the perfect crystal. It leaves out 1 where the defect didn't hold that charge or the other dislocation changed, which may be lower.", "columns": ["x from the core's middle (Å)", "y", "the clean site's volume (% over the crystal's)", "nearest atoms", "binding (eV)"], "rows": [[1.4, -0.6, -1.2, "4 Si at 2.18–2.61 Å", 1.1], [-1.2, -0.6, 0.0, "4 Si at 2.18–2.60 Å", 1.04], [-0.8, 0.5, 1.1, "4 Si at 2.25–2.31 Å", 0.72], [1.1, 0.5, 0.8, "4 Si at 2.24–2.33 Å", 0.62], [-0.4, -3.7, -6.1, "4 Si at 2.14–2.29 Å", 0.39], [-8.3, 9.9, 0.0, "4 Si at 2.20–2.27 Å", 0.17, "between the dislocations"]]}, "structures_in_r²SCAN": {"about": "Of the main states. Atoms are given in Å from the guest, with z along the line, and at the core y normal to {111}. The crystal's nearest neighbours are 2.36 Å apart. A Löwdin charge depends on its basis, and suits only a comparison of the two places.", "clean_core": {"period_ang": 3.85, "in_7.70_ang_of_line": {"rings_of_3_4_5_or_7_atoms": {"5": 2, "7": 6}, "atoms_without_their_four_usual_neighbours": {}}, "shortest_and_longest_bonds_ang": {"Si–Si": [2.31, 2.45]}, "least_and_greatest_bond_angle_deg": [97, 134]}, "at_the_core": {"ang_from_the_core's_middle": 1.6, "side": "the extra half-plane's (compressed)", "clean_site's_Voronoi_volume_percent_over_the_crystal's": -1.2, "clean_site's_neighbours": {"Si": 4}, "electron's_potential_energy_at_the_clean_site_over_the_far_atoms'_eV": -0.08, "nearest_atoms": "4 Si at 2.18–2.61 Å", "ang_off_its_site": 0.32, "host_atoms_that_moved_over_0.3_bonds": 0, "Lowdin_charge_e": 1.32, "moment_added_to_the_cell_muB": 0.0, "atoms": ["Be 0.00 0.00 0.00", "Si 0.25 -2.15 -0.24", "Si 0.89 1.01 -1.74", "Si 0.33 0.99 2.04", "Si -2.24 0.10 1.35", "Si 2.85 0.21 1.79", "Si -3.23 0.98 -0.62", "Si -0.13 0.06 -3.59", "Si -2.39 0.05 -2.69", "Si -1.85 -3.06 -0.39", "Si 1.27 -2.97 1.70", "Si 3.12 0.27 -2.03", "Si 0.34 3.35 1.73", "Si -2.80 -2.20 1.54", "Si 1.33 -3.01 -2.11", "Si 0.45 3.33 -2.13", "Si -0.27 0.05 4.15", "Si -0.79 4.11 -0.25", "Si 4.08 1.06 -0.07"]}, "in_the_perfect_crystal": {"nearest_atoms": "4 Si at 2.21 Å", "ang_off_its_site": 0.0, "host_atoms_that_moved_over_0.3_bonds": 0, "Lowdin_charge_e": 1.36, "moment_added_to_the_cell_muB": 0.0, "charge_correction_eV": 0.25, "atoms": ["Be 0.00 0.00 0.00", "Si 1.04 -0.74 1.80", "Si 1.04 -0.73 -1.80", "Si 0.00 2.21 0.00", "Si -2.08 -0.74 0.00", "Si 2.17 3.13 0.00", "Si -1.08 3.13 1.88", "Si -2.23 -3.09 0.00", "Si -3.31 -0.02 1.88", "Si 3.28 -0.02 1.93", "Si 3.28 -0.02 -1.93", "Si -3.31 -0.02 -1.88", "Si 1.11 -3.09 -1.93", "Si -1.08 3.13 -1.88", "Si 1.11 -3.09 1.93", "Si 0.03 -0.02 3.81", "Si 0.03 -0.02 -3.81"]}}, "notes_on_the_results": {"doubts": ["With the guest replaced by Si again, the dislocation relaxed up to 0.42 eV below the clean cell in r²SCAN. In every method such a fall is taken off the binding of each state whose core has changed in that way, which the main one's hasn't. A state that is only about halfway there is unsure by the whole fall, and a level includes any difference between its two charges' falls."]}, "run_times": ["r²SCAN relaxation of the host alone in the dipole's cell, with a search for lower electronic states, in our DFT code (576 atoms): 340 s on 32 vCPUs (AMD EPYC).", "a search of a defect's sites and shapes, with the learned potential PET-MAD, 2 runs (576 atoms): 201 to 207 s each on 16 vCPUs (AMD EPYC, Intel Xeon).", "r²SCAN relaxation of the defect in the dipole's cell, with a search for lower electronic states, in our DFT code, 19 runs (576 atoms): 26 to 69 s each on one H100.", "relaxations with a learned potential, and not DFT, 9 runs (576 atoms): 3 to 7 s each on one shared H100.", "r²SCAN relaxation of the host after the guest has left, in the dipole's cell, with a search for lower electronic states, in our DFT code, 2 runs (576 atoms): 25 to 26 s each on one H100.", "HSE06 single point of the defect in the dipole's cell, with a search for lower electronic states, in our DFT code, 3 runs (576 atoms): 46 to 51 s each on one H100.", "HSE06 single point of the host alone in the dipole's cell, with a search for lower electronic states, in our DFT code (576 atoms): 47 s on one H200.", "r²SCAN relaxation of carriers that the clean core traps, in the dipole's cell, with a search for lower electronic states, in our DFT code, 2 runs (576 atoms): 328 to 1,663 s each on 32 vCPUs (AMD EPYC).", "dielectric-dependent r²SCAN hybrid single point of the defect in the dipole's cell, with a search for lower electronic states, in our DFT code (576 atoms): 64 s on one H100.", "dielectric-dependent r²SCAN hybrid single point of the host alone in the dipole's cell, with a search for lower electronic states, in our DFT code (576 atoms): 59 s on one H200.", "r²SCAN relaxation of the host alone in the perfect supercell, with a search for lower electronic states, in our DFT code (576 atoms): 321 s on 32 vCPUs (AMD EPYC).", "r²SCAN relaxation of the defect in the perfect supercell, with a search for lower electronic states, in our DFT code, 8 runs (576 atoms): 27 to 53 s each on one H100.", "HSE06 single point of the defect in the perfect supercell, with a search for lower electronic states, in our DFT code, 4 runs (576 atoms): 49 to 87 s each on one H100.", "HSE06 single point of the host alone in the perfect supercell, with a search for lower electronic states, in our DFT code (576 atoms): 47 s on one H100.", "dielectric-dependent r²SCAN hybrid single point of the defect in the perfect supercell, with a search for lower electronic states, in our DFT code (576 atoms): 65 s on one H100.", "dielectric-dependent r²SCAN hybrid single point of the host alone in the perfect supercell, with a search for lower electronic states, in our DFT code (576 atoms): 56 s on one H200."]}